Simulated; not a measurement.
{"formula": "PtTe", "space_group": "R-3m", "property": "sound speeds, the Debye temperature, and rough estimates of the thermal conductivity", "method": {"name": "Christoffel's equation for sound, starting from the crystal as relaxed in rev-vdW-DF2", "program": "VASP 6.6.1", "run_in": "rev-vdW-DF2", "by_quantity": ["Debye temperature, longitudinal speed of sound, transverse speed of sound: rev-vdW-DF2, from the elastic constants"], "in_general": "The elastic constants, from strained cells in the ground state's own method, give the speeds and the Debye temperature. Cahill's model gives the conductivity of a glass, and Slack's formula a rough one for the crystal, with no scattering calculated and the anharmonicity guessed from Poisson's ratio. In our test on 51 measured crystals, with r²SCAN's elastic constants, Slack's was typically off by a factor of 2.6, either way. The ground state's own program gives the stresses. Our own scripts fit the elastic constants to them, and apply the published formulas."}, "values": {"longitudinal_sound_speed_of_a_polycrystal_in_km/s": 2.98, "shear_sound_speed_of_a_polycrystal_in_km/s": 1.54, "Debye_mean_of_the_sound_speeds_in_km/s": 1.68, "highest_sound_speed_in_any_direction_in_km/s": 3.54, "lowest_sound_speed_in_any_direction_in_km/s": 1.2, "acoustic_impedance_of_a_polycrystal_in_MRayl": 34.4, "Debye_temperature_from_the_elastic_constants_in_K": 175, "least_lattice_thermal_conductivity_at_300_K_by_Cahill's_model_in_W/(m_K)": 0.4, "lattice_thermal_conductivity_at_300_K_by_Slack's_formula_in_W/(m_K)": null}, "structure": {"cell": {"a": 3.992, "c": 20.193}, "sites": [["Pt", "6c", 0, 0, 0.1304], ["Te", "6c", 0, 0, 0.4019]], "relaxed_in": "rev-vdW-DF2", "starting_structure": "a measured one from the Crystallography Open Database"}, "notes_on_the_results": {"notes": ["Sound, from the elastic constants by VASP's rev-vdW-DF2: in a polycrystal 2.98 km/s lengthwise and 1.54 in shear, from a bulk modulus of 66.2 GPa, a shear modulus of 27.4 GPa and a density of 11.53 g/cm³. Its acoustic impedance is 34.4 MRayl.", "The three waves' speeds in km/s are 3.43, 2.01 and 1.20 along a; 2.42, 1.58 and 1.58 along c. Over all directions they range from 1.20 to 3.54.", "Debye temperature: 175 K, from a mean speed of 1.68 km/s, which is over the single crystal's directions and weights the slowest waves most.", "Cahill's model gives 0.40 W/(m K) at 300 K for the conductivity that its lattice would have as a glass, which is roughly the least that it could have.", "In rev-vdW-DF2 it is a metal, whose electrons carry and scatter heat, so Slack's estimate is left out."]}, "run_times": {"this_calculation": ["The learned potential PET-OMat, finite-difference Hessian to precondition DFT's relaxation, 4 runs (4 atoms): 9 to 10 s each on 4 vCPUs (AMD EPYC), summing to 37 s.", "VASP, rev-vdW-DF2 relaxation in a fixed cell for the elastic constants, 4 runs (4 atoms, 19×19×19 k-mesh): from 38 min (3 steps) to 54 min (4 steps) on 16 vCPUs, summing to 2.9 h.", "Together these used 46 vCPU-hours."]}}